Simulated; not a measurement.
{"formula": "CoGa2O4", "space_group": "Imma", "property": "an insulator's band gap by Slater's half-occupation idea, a semilocal stand-in for GW", "method": {"name": "the DFT-1/2 method, starting from the crystal as relaxed in r²SCAN+U (U = 2.3 eV on Co)", "program": "VASP 6.6.1; Quantum ESPRESSO 7.5 for the free atoms' tabulated potentials", "run_in": "PBEsol-1/2", "in_general": "Ferreira, Marques and Teles's method (2008) adds to PBEsol the change in an atom's potential on losing half an electron, cut off to give the widest gap. It is self-consistent, without spin–orbit coupling. Against Tran and Blaha's measured gaps (2017), ours average 0.3 eV too wide for 32 semiconductors (at worst 1.0), and too narrow for five wide-gap oxides (0.5), seven wide-gap halides (1.0), and copper(I) oxide and halides (0.9). Quantum ESPRESSO's atomic code gives that change in the potential, and VASP the levels. Our own scripts trim the change, add it to the PAW data, choose the shells and radii, and find the band edges.", "caveats": ["The method is poor for magnets. In our tests the gaps of Fe₂O₃, MnO and NiO lay 0.6, 1.6 and 3.3 eV under the measured ones, Cr₂O₃'s wasn't widened, and CoO's and EuO's stayed closed. Both spins have the same correction here, but Doumont, Tran and Blaha (2019) did little better on the first five with one that depends on the spin. It can also err the other way: ferromagnetic GdN got a least direct gap of 1.9 eV, for a measured optical gap of 0.9 (Trodahl et al., 2007).", "Its base functional and its rule for d shells were kept here partly because the alternatives overshot measured gaps further, and this crystal may have been among those compared.", "The real crystal is a cubic spinel with somewhat over half its Co on octahedral sites, mixed with Ga, and the rest on tetrahedral ones. This is an ordered model with all of it on octahedral sites, in Imma, whose a and b axes lie at 45° to the cube's."]}, "notes": ["The method is poor for magnets. In our tests the gaps of Fe₂O₃, MnO and NiO lay 0.6, 1.6 and 3.3 eV under the measured ones, Cr₂O₃'s wasn't widened, and CoO's and EuO's stayed closed. Both spins have the same correction here, but Doumont, Tran and Blaha (2019) did little better on the first five with one that depends on the spin. It can also err the other way: ferromagnetic GdN got a least direct gap of 1.9 eV, for a measured optical gap of 0.9 (Trodahl et al., 2007)."], "caution": "Some of these results are doubtful; see the notes after them.", "structure": {"cell": {"a": 5.794, "b": 5.935, "c": 8.356}, "sites": [["Co", "4c", 0.25, 0.25, 0.25], ["Ga", "4a", 0, 0, 0], ["Ga", "4e", 0, 0.25, 0.6345], ["O", "8h", 0, 0.0043, 0.235], ["O", "8i", 0.2349, 0.25, 0.9978]], "relaxed_in": "r²SCAN+U (U = 2.3 eV on Co)", "starting_structure": "a calculated one from the Alexandria database"}, "values": {"band_gap_in_PBEsol-1/2_in_eV": 0.25, "excess_of_the_least_direct_gap_over_the_band_gap_in_PBEsol-1/2_in_eV": 0.01}, "notes_on_the_results": {"notes": ["Band gap in PBEsol-1/2, by VASP, on the structure and in the magnetic order that r²SCAN+U gave: 0.25 eV, indirect. The least direct gap is 0.26 eV. That is in the zone of the magnetic cell, which is twice as large as the crystal's primitive cell and folds its bands. It began from free atoms with the ground state's moments, so a shell that has a choice of orbitals may have filled others than the ground state's.", "In plain PBEsol, the valence top's projection on the atoms' orbitals is 87% Co d and 11% O p. O 2p held at least a quarter of the top at a later stage, once another shell had been corrected. Half an electron was taken from each of Co 3d and O 2p.", "The radii were scanned on a coarser k-mesh, where plain PBEsol gives no gap. Each shell was scanned with the other kept shells corrected. With Co 3d's potential cut off at 0.53, 0.62 and 0.72 Å, the gap is 0.49, 0.50 and 0.49 eV, against 0.25 without it, so 0.62 Å was taken. With O 2p's potential cut off at 1.38, 1.61 and 1.88 Å, the gap is 0.50, 0.50 and 0.24 eV, against 0.22 without it, so 1.49 Å was taken, at the peak of a curve through those.", "With the correction, the projection is 95% Co d at the valence top, and 96% Co d at the conduction bottom. Both edges have much Co d in them. The correction lowers all of a shell's orbitals alike, so the method is unreliable for such a gap.", "Band gap in r²SCAN+U itself, by our DFT code in the ground state: 1.70 eV, direct.", "Moments within atomic spheres in PBEsol-1/2: Co 2.59 μB (r²SCAN+U has 2.59)."], "on_the_method": {"caveats": ["The least direct gap is 0.26 eV. That is in the zone of the magnetic cell, which is twice as large as the crystal's primitive cell and folds its bands. It began from free atoms with the ground state's moments, so a shell that has a choice of orbitals may have filled others than the ground state's.", "With the correction, the projection is 95% Co d at the valence top, and 96% Co d at the conduction bottom. Both edges have much Co d in them. The correction lowers all of a shell's orbitals alike, so the method is unreliable for such a gap."]}}, "run_times": {"this_calculation": ["VASP, PBEsol-1/2 ground state and band-edge search, with the coarser runs that choose the correction (28 atoms, 36 k-points, spin-polarised): 2.1 h on 16 vCPUs (AMD EPYC)."]}}